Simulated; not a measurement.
{"formula": "Cu2AuInS4", "space_group": "I-42m", "property": "orbital make-up of the electronic states", "method": {"name": "r²SCAN, with Löwdin's projections of the states", "program": "our DFT code", "known_error": "In our tests on 61 crystals, our DFT code and VASP agreed within 0.05 eV on a centre and 1 point on a share nine times in ten, but another choice of orbitals often changes a share by 10 to 60% of itself, and typically moves a centre by 0.1 eV, or by 0.3 for an early metal's d and 0.7 for a metal's p."}, "notes": ["Our DFT code projects the states on free atoms' orbitals, made orthogonal by Löwdin's method, and our own script averages over energy, so counts and shares are approximate.", "A shell's centre is the mean energy of the middle 80% of its filled states, over all its element's atoms, and its marks are the means around their 10% and 90% points. Its count includes its share of the bonds, so a formally empty shell has one too.", "Energies are from the Fermi level, and states are counted down to −12 eV, or −17 for In 5s, In 5p and S 3p. A shell may have gaps between its marks, so its centre is a mean and needn't be a level. Weight in a distant band can pull a mark far out, and the centre too.", "Densities of states are of both spins, and are converged to about 5%, except beside narrow peaks and in dips. Those at the Fermi level are averaged over about 0.1 eV, so beside a steep edge they take in its tail.", "The rest of the states lies in shells that aren't named, such as most elements' outer s, or in no orbital, as between the atoms. Most metals' empty p shells aren't projected on, so their neighbours' counts and shares take in part of that weight.", "These states are calculated without spin–orbit coupling, which would split Au 5d and In 5p."], "values": {"filled_shells": {"Cu 3d": {"electrons_per_atom": 9.6, "centre_eV": -2.38, "lower_mark_eV": -4.2, "upper_mark_eV": -0.9}, "Au 5d": {"electrons_per_atom": 9.5, "centre_eV": -3.81, "lower_mark_eV": -5.5, "upper_mark_eV": -1.3}, "In 5s": {"electrons_per_atom": 1.0, "centre_eV": -6.76, "lower_mark_eV": -13.8, "upper_mark_eV": -2.3}, "In 5p": {"electrons_per_atom": 1.6, "centre_eV": null, "lower_mark_eV": null, "upper_mark_eV": -1.3}, "S 3p": {"electrons_per_atom": 4.7, "centre_eV": -3.67, "lower_mark_eV": -5.8, "upper_mark_eV": -0.7}}, "states_at_the_fermi_level_per_eV_per_atom": 0.71, "mean_states_per_eV_per_atom_in_ranges_from_the_fermi_level": {"−1.5 to 0 eV": 0.87, "−0.3 to 0 eV": 0.63, "0 to 0.3 eV": 0.57, "0 to 1.5 eV": 0.17}, "shares_at_the_fermi_level_percent": {"S 3p": 55, "Cu 3d": 25, "Au 5d": 13, "In 5p": 1, "the rest": 5}, "states_at_the_fermi_level_per_eV_per_atom_of_its_element": {"Cu 3d": 0.72, "Au 5d": 0.76, "In 5s": 0.019, "In 5p": 0.081, "S 3p": 0.77}}, "structure": {"cell": {"a": 5.425, "c": 11.074}, "sites": [["Cu", "4d", 0, 0.5, 0.25], ["Au", "2a", 0, 0, 0], ["In", "2b", 0, 0, 0.5], ["S", "8i", 0.2464, 0.2464, 0.1402]], "relaxed_in": "r²SCAN", "starting_structure": "a calculated one from the Alexandria database"}, "ground_state": {"method": "r²SCAN", "program": "our DFT code", "energy_above_hull_meV_per_atom": 94, "magnetic_order": "none"}, "notes_on_the_results": {"notes": ["Part of In 5p lies far down, among the s bands, which pull its lower mark down to −13.5 eV, and can pull its centre too, which comes out at −6.31 eV, so neither is given as a value.", "Within 1.5 eV of the Fermi level the density of states, per eV and atom and averaged over about 0.1 eV, is highest (1.14) at −0.85 eV. Unaveraged, it is under 0.002, as in a gap or a very light band, from about +0.72 to +1.52 eV."]}, "run_times": {"this_property": ["Our DFT code, r²SCAN single point with density of states (8 atoms, 7×7×7 k-mesh, 14×14×14 k-mesh for the density of states): 22 s on 16 vCPUs (AMD EPYC)."]}}